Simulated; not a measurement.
{"material": "amorphous SiO₂/largely crystalline HfO₂ with an oxide layer of 75% Zr and 25% Al", "family": "dipole layers between amorphous silica and largely crystalline hafnia", "design": {"dopant": "Zr", "codopant": "Al", "share": 25}, "added_cations_1e14_per_cm2": {"Al": 1.81, "Zr": 5.44}, "method": "Learned potentials made this structure. NEP89 quenched the two films, and PET-MAD relaxed them, and then, with every mass set to 25 u, melted the middle of the stack at 5000 K, held it at 3200 K for 4.5 ps, cooled it to 1400 K in 9 ps and then to 100 K, and relaxed it. r²SCAN in our DFT code at 500 eV (PAW, Γ point, dipole correction) then relaxed it for up to 12 steps, towards 0.12 eV/Å. Atoms tagged 0 stayed where the potentials put them, and those tagged 2 moved as one body. The undoped stacks' and crystalline oxides' values were calculated beforehand in our DFT code, with the same PAW files. A threshold shift is the vacuum step of a blank, which is the same stack with a layer of HfO₂, less this stack's.", "check_against_measurements": {"summary": "This method missed its check against measured shifts twice. At first, against the stack with no layer, only three of La, Al, Y, Mg and Sc had the right sign, where four were asked. The blank was brought in after that, and Ti, Ta, Sr and three lanthanides were tried, the last with Y standing in for them in the melt. Differences between layers were then 0.32 V off (root mean square), where 0.25 was allowed and predicting no change gives 0.44. Against the blank, ten of the 11 shifts were too negative, and two of the three measured as positive weren't reproduced. The most negative shift was about twice the largest reported for it, and for the four new elements with negative measured shifts, differences were no better than predicting none. So the check supports a large change's direction, and not its size. Most measured doses are unknown, and two values are inferred from abstracts. The other elements, and the gap, thickness and energy, are unchecked.", "properties": {"threshold shift": {"bar": "missed, with differences between layers 0.32 V off, where 0.25 was allowed and predicting no change gives 0.44, and two of three measured positive shifts not reproduced", "least_change_taken_as_resolved": "0.75 V"}}}, "limits": "There is no silicon channel, gate metal or fixed charge, and the layer was put at the interface by hand. The potentials have no explicit long-range electrostatics. PET-MAD's energies favour large dipoles more than r²SCAN's do, so it probably exaggerates differences between layers. The slab's free faces can set its gap. The melt's height is fixed by an assumed volume for each oxide, which the added thickness mostly repeats.", "zero_of_the_shifts": "The blank only adds HfO₂ to HfO₂, which should shift nothing, yet its vacuum step lies 0.26 ± 0.05 V from that of the stack with no layer, for an unknown cause. So the zero of these shifts is unsure by about that much, and those from the blank were mostly more negative than the measured ones. This layer's mean shift is negative from the blank and positive from the stack with no layer, so the calculation doesn't show which way it moves a threshold.", "cells": 128, "threshold_shift_V": {"mean": -0.049, "standard_error": 0.066}, "added_thickness_angstrom": {"mean": 2.483, "standard_error": 0.023}, "slab_gap_r2SCAN_plus_HSE06_opening_eV": {"mean": 5.039, "standard_error": 0.042}, "energy_per_cation_from_crystalline_oxide_eV": {"mean": 0.452, "standard_error": 0.03}, "single_cells_shifts_V": [1.27, -0.28, 0.52, -0.57, -1.4, 0.49, -0.64, -0.45, 0.53, -1.12, -0.19, -2.1, -1.05, -0.69, 0.38, 0.07, -0.26, -0.83, 0.44, 0.46, -1.05, 0.53, 0.48, -0.63, 0.29, 0.47, -0.74, -0.03, -1.6, 0.67, 1.54, -0.89, -0.38, -0.32, 1.16, -0.84, 0.11, -1.11, -1.16, -0.89, 0.68, -0.55, 0.12, -1.08, 0.22, 0.55, 0.49, 0.53, -0.43, 0.01, -0.34, 0.27, -0.38, 0.3, 0.77, 0.51, -0.06, -0.7, 0.89, -0.06, -0.72, 1.37, -1.55, 0.12, -1.57, -0.36, 0.91, -0.13, -0.78, 0.03, -0.5, 1.02, 1.03, -0.26, -0.13, -1.19, -0.07, 0.2, -0.87, 0.9, -0.11, 0.76, -0.97, -0.2, 0.64, -0.74, -1.19, -0.01, -0.13, -0.09, 1.14, -0.6, 1.46, -0.17, 0.25, -1.05, -0.16, -0.5, -0.75, 0.14, -0.34, -0.16, 0.76, 0.86, 0.83, 0.15, 0.4, -0.01, 0.01, -0.66, -0.65, 0.2, -0.07, 0.82, 1.57, 0.38, 0.79, -0.16, 0.5, 0.86, -0.52, -0.16, 1.54, -1.28, -0.32, -0.07, 0.94, 0.4], "report": "Means over 128 cells, each ± its standard error. Learned potentials melted, quenched and relaxed them, and r²SCAN relaxed their middles further.\nThreshold shift from the blank: −0.05 ± 0.07 V. Single cells scatter by 0.75 V, with quartiles of −0.60, −0.07 and +0.49 V.\nThat is a dipole of −0.02 ± 0.02 D for each added cation, counted positive where the hafnia's side is positive.\nFrom the stack with no layer, the shift would be +0.22 ± 0.07 V. The check against measurements didn't settle which zero is better. The two zeros give opposite signs here.\nFormal ionic charges on the same atoms, with no electronic screening, would give −0.48 ± 0.34 V from the blank.\nIn 4 of the cells, HSE06 at fixed atoms moves the shift by +0.01 ± 0.02 V. That isn't included.\nMeasured with Al alone, in other stacks: +40 mV for each 10¹⁴/cm² (Suarez-Segovia et al., IEEE Electron Device Letters), and +0.12 V for 0.56 nm of its oxide (Zheng et al., IEEE Transactions on Electron Devices, 2022).\nNo measured shift was compared for Zr.\nAl: effective coordination number 4.2, with Al–O bonds of 1.79 Å. Of its oxygens, 33% also bind Si and 54% Hf. Its depths have a standard deviation of 2.0 Å.\nZr: effective coordination number 5.1, with Zr–O bonds of 2.07 Å. Of its oxygens, 35% also bind Si and 57% Hf. Its depths have a standard deviation of 1.7 Å.\nAgainst the stack with no layer, Si–O–Si bridges change by −2.3 ± 0.1 a cell, and oxygens on just one Si by +4.6 ± 0.3. Against the blank, whose HfO₂ itself opens about two bridges, they change by −0.2 ± 0.2 and +0.5 ± 0.3.\nCells with an O–O bond: 1.\nThickness added to the stack with no layer: +2.48 ± 0.02 Å. The melt was held 2.48 Å taller, by an assumed 34.2 Å³ for each added cation with its oxygen, so this thickness mostly repeats an input.\nGap of the whole slab: 5.04 ± 0.04 eV, against 5.09 in the blank. It is r²SCAN's mean of 3.97 eV, plus the 1.07 eV that HSE06 adds in 4 of the cells.\nIn r²SCAN the highest filled state lies 95% on O, with 33% in the two unmelted outer layers. In r²SCAN the lowest empty state lies 38% on O, 33% on Hf, 26% on Zr, with 38% in the two unmelted outer layers. A state's shares are as our DFT code divides it among the atoms, and another division would give other shares.\nEnergy to take in a cation from Al₂O₃ (space group 167, relaxed in r²SCAN in VASP) and ZrO₂ (space group 14, relaxed in r²SCAN in VASP): +0.45 ± 0.03 eV. It includes what the fast quench leaves in the glass.\nr²SCAN's root mean square force on the melted atoms was 0.17 eV/Å before it relaxed them. The largest force left in a cell has a median of 0.10 eV/Å, and is at most 2.49.", "run_times": ["melt and quench of 2 cells with the learned potential PET-MAD, 64 runs (167 atoms): 2,811 to 7,148 s each on 4 vCPUs (AMD EPYC, Intel Xeon).", "r²SCAN relaxation in our DFT code, 128 runs (167 atoms): 130 to 963 s each on 16 vCPUs (AMD EPYC, Intel Xeon).", "HSE06 single point in our DFT code, 4 runs (167 atoms): 444 to 1,041 s each on 16 vCPUs (AMD EPYC, Intel Xeon)."]}